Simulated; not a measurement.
{"formula": "La3ScSn2", "space_group": "Immm", "property": "electric field gradients and quadrupole couplings", "method": {"name": "r²SCAN", "program": "dft", "known_error": "In our tests on 74 crystals, none a known magnet or with a U, 83 quadrupole couplings lay typically 10% from the measured ones, but small ones can be far off, and in four salts with nearly degenerate d orbitals Fe's Mössbauer splittings were mostly 1.6 to 3 times too large."}, "notes": ["The gradients are for atoms at rest. Vzz is the tensor's principal value of largest size. A coupling is the size of eQVzz/h, for the isotope's tabulated quadrupole moment Q (Stone, IAEA, INDC(NDS)-0833, 2021). A site's number counts its element's sites in the structure's order.", "Spin–orbit coupling is left out, which can move the gradients at and beside Sn. In our tests it moved some heavy elements' by next to nothing, and Bi's in Bi₂Se₃ by over half.", "The gradients are those of the magnetic state, whose order, uneven filling of the orbitals or slight distortion can give a site a gradient or an asymmetry that the structure's symmetry forbids. Where it makes a site's atoms differ, the largest is given. An NQR line leaves out the hyperfine field of that order, which would split it.", "The remaining notes are on the crystal's structure and ground state.", "r²SCAN can give a metal moments that are too large, or that the real one lacks, and can choose the wrong order."], "caution": "Some of these results are doubtful; see the notes after them.", "values": {"sites": {"La1": {"Vzz_1e21_V_per_m2": 12.5, "asymmetry": 0.33, "isotope": "139La", "quadrupole_coupling_size_MHz": 62.1, "highest_NQR_line_MHz": 13.2}, "La2": {"Vzz_1e21_V_per_m2": 1.76, "asymmetry": 0.45, "isotope": "139La", "quadrupole_coupling_size_MHz": 8.76, "highest_NQR_line_MHz": 1.84}, "Sc": {"Vzz_1e21_V_per_m2": -2.22, "asymmetry": 0.9, "Vzz_axis": "along c", "isotope": "45Sc", "quadrupole_coupling_size_MHz": 11.8, "highest_NQR_line_MHz": 2.31}, "Sn": {"Vzz_1e21_V_per_m2": 6.15, "asymmetry": 0.07}}}, "structure": {"cell": {"a": 4.565, "b": 4.9, "c": 17.31}, "sites": [["La", "2a", 0, 0, 0], ["La", "4j", 0.5, 0, 0.1773], ["Sc", "2c", 0.5, 0.5, 0], ["Sn", "4j", 0.5, 0, 0.3708]], "relaxed_in": "r²SCAN", "starting_structure": "a calculated one from the Alexandria database"}, "ground_state": {"method": "r²SCAN", "program": "dft", "energy_above_hull_meV_per_atom": 41, "magnetic_order": "ferromagnetic"}, "notes_on_the_results": {"notes": ["At La1, La2 and Sn, a coarser mesh of k-points may change the gradient by up to a quarter, or by 0.04 × 10²¹ V/m² where it is small.", "Where the asymmetry is near 1, Vzz's sign and axis say little."]}, "run_times": {"this_property": ["r²SCAN single point with electric field gradients, 2 runs (6 atoms, spin-polarised): 52 s (1,125 k-points) and 86 s (2,304 k-points) on 16 vCPUs (AMD EPYC)."]}}